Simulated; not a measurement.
{"formula": "UCuP2", "space_group": "I4/mmm", "property": "plasma frequency and Fermi velocity", "method": {"name": "r²SCAN", "program": "The DFT code and BoltzTraP2 26.3.1", "known_error": "In our tests on 28 metals, its plasma frequencies missed the measured ones by 13% in the median and were mostly too high, most of all in the magnets Fe and FeSn, at 1.7 and 2.6 times the measured."}, "notes": ["BoltzTraP2 interpolated the bands from 157 irreducible k-points. The sums over the Fermi surface are at 300 K, without spin–orbit coupling. The plasma frequency is Drude's, unscreened. All electrons are taken to have one mean free path λ, which isn't calculated. Correlations that make electrons heavier are left out.", "In reality an actinide's 5f bands are much changed by spin–orbit coupling and by correlation, which are left out, so these figures are only a rough guide wherever those bands reach the Fermi level.", "These are the figures of the magnetic order that is given, and can change much with that order.", "The remaining notes are on the crystal's structure and ground state.", "A partly filled 5f shell has several states in r²SCAN, and a calculation can end in one that is up to 0.1 eV per atom above the lowest, with another gap and another ranking of the magnetic orders. In our tests, r²SCAN's volumes for metals with moments on uranium ran from 4% too small to 7% too large.", "DFT can miss strong correlation in the 5f bands of uranium, so the real states at the Fermi level may be quite different.", "r²SCAN can give a metal moments that are too large, or that the real one lacks, and can choose the wrong order."], "caution": "The crystal's structure or ground state is in some doubt; see the notes after the results.", "structure": {"cell": {"a": 3.776, "c": 19.109}, "sites": [["U", "4e", 0, 0, 0.1104], ["Cu", "4d", 0, 0.5, 0.25], ["P", "4c", 0, 0.5, 0], ["P", "4e", 0, 0, 0.3265]], "relaxed_in": "r²SCAN", "starting_structure": "a calculated one from the Materials Project"}, "values": {"plasma_frequency_eV": 3.18, "rms_fermi_velocity_1e5_m_per_s": 3.17, "resistivity_times_mean_free_path_1e-16_ohm_m2": 23.7, "lowest_plasma_frequency_eV": 1.27, "highest_plasma_frequency_eV": 3.79, "resistivity_times_mean_free_path_along_best_axis_1e-16_ohm_m2": 18.3, "resistivity_times_mean_free_path_along_worst_axis_1e-16_ohm_m2": 57.4, "spin_polarisation_of_current_percent": -63}, "ground_state": {"method": "r²SCAN", "program": "dft", "energy_above_hull_meV_per_atom": 17, "magnetic_order": "ferromagnetic"}, "notes_on_the_results": {"notes": ["The plasma frequency is 3.79 eV in the ab plane and 1.27 along c, with a root mean square of 3.18.", "The resistivity times λ is 18.3 × 10⁻¹⁶ Ω m² in the ab plane and 57.4 along c, with a harmonic mean of 23.7.", "The mean plasma frequency is 1.36 eV for the majority spin and 2.88 eV for the minority spin, which add in squares. In these sums the two spins have 0.57 and 0.08 states per eV and atom, with root-mean-square velocities of 1.46 and 7.96 × 10⁵ m/s. With one relaxation time, the current's spin polarisation is 63%, in favour of the minority spin.", "The remaining notes are on the crystal's structure and ground state.", "Another structure of this formula, one built by analogy in space group P4/nmm, lies 5 meV per atom below the crystal.", "The ground state's moments on uranium are the spins alone, without the orbital moments that spin–orbit coupling brings. The real moments on uranium, and their order, may be quite different, and in many such metals they vanish."]}, "run_times": {"this_property": ["r²SCAN single point with band energies, 3 runs (8 atoms, 784 k-points, spin-polarised): from 37 s (bands at 157 k-points) to 46 s (bands at 320 k-points) on 16 vCPUs (AMD EPYC), summing to 2.0 min.", "BoltzTraP2, band interpolation and Boltzmann transport, 2 runs (8 atoms, 14 bands): 11 s (157 irreducible k-points) and 12 s (65 irreducible k-points) on 4 vCPUs (Intel Xeon).", "Together these used 34 vCPU-minutes."]}}